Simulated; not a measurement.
{"formula": "Nd3O3(PO4)", "space_group": "C2/m", "property": "band gap", "method": {"name": "HSE06, without phonons or spin–orbit coupling", "program": "our DFT code", "known_error": "In our tests on crystals other than halides to which it gave 4 to 6 eV, HSE06 missed 14 measured band gaps by 0.4 eV on average, nearly always too narrow, and 28 edges of absorption by as much, either way."}, "notes": ["HSE06's band edges were sought on its k-mesh, at points where the ground state's bands lie at or near their edges, and where its own levels pointed to a narrower gap. So a place that symmetry doesn't fix is usually taken from those bands, and is only rough.", "Real 4f levels can lie within the gap, and absorb light below it.", "Coordinates of k are in the reciprocal axes of the conventional cell.", "The remaining notes are on the crystal's structure and ground state.", "Nd is calculated as trivalent, with its 4f electrons held in the core, so their moment and levels are left out. Its PAW file is pslibrary's, regenerated with an added f projector that was set by agreement with VASP."], "values": {"band_gap_eV": 5.6, "gap_type": "indirect, but nearly direct", "valence_top_at": "near k = (0.12, 0, 0.12)", "conduction_bottom_at": "Γ", "least_direct_gap_eV": 5.63, "least_direct_gap_at": "Γ"}, "structure": {"cell": {"a": 13.047, "b": 13.253, "c": 12.348, "beta": 108.51}, "sites": [["Nd", "4g", 0, 0.1902, 0], ["Nd", "8j", 0.0064, 0.1729, 0.3118], ["Nd", "8j", 0.151, 0.3273, 0.5539], ["Nd", "8j", 0.178, 0.3457, 0.2282], ["Nd", "8j", 0.1809, 0.3431, 0.8877], ["P", "4i", 0.1632, 0, 0.8885], ["P", "4i", 0.1674, 0, 0.2655], ["P", "4i", 0.4958, 0, 0.6802], ["O", "4h", 0, 0.2134, 0.5], ["O", "4i", 0.0731, 0, 0.3186], ["O", "4i", 0.2016, 0, 0.7813], ["O", "4i", 0.2642, 0, 0.9959], ["O", "4i", 0.2736, 0, 0.3694], ["O", "4i", 0.3878, 0, 0.7092], ["O", "4i", 0.408, 0, 0.2086], ["O", "8j", 0.0016, 0.2859, 0.1635], ["O", "8j", 0.0025, 0.4041, 0.3885], ["O", "8j", 0.0965, 0.0954, 0.8878], ["O", "8j", 0.1592, 0.0964, 0.1936], ["O", "8j", 0.1618, 0.2441, 0.7222], ["O", "8j", 0.1691, 0.2735, 0.0555], ["O", "8j", 0.1739, 0.2528, 0.3884]], "relaxed_in": "r²SCAN", "starting_structure": "a calculated one from the Materials Project"}, "ground_state": {"method": "r²SCAN", "program": "our DFT code", "energy_above_hull_meV_per_atom": 0, "band_gap_eV": 4.58, "magnetic_order_without_4f_moments": "none"}, "notes_on_the_results": {"notes": ["At their nearest, the two edges' k-points lie 0.11 Å⁻¹ apart.", "The remaining notes are on the crystal's structure and ground state.", "The crystal's relaxation began in space group Cm with 66 atoms in the primitive cell, and ended within 0.03 Å of the higher symmetry of space group C2/m."]}, "run_times": {"this_property": ["Our DFT code, HSE06 single point with band energies (66 atoms, 9 k-points, bands at 7 k-points): 12 min on 32 vCPUs (AMD EPYC)."]}}